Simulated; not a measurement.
{"property": "how strain changes a hop's barrier", "host": "orthorhombic Si2N2O", "formula": "Si2N2O", "defect": "an interstitial B", "symbol": "B_i", "method": "Plane-wave PAW DFT, in a supercell of 160 sites with one k-point away from Γ, Gaussian smearing of 0.01 eV and no symmetry, at 0 K and without vibrations, dispersion or spin–orbit coupling. The starts are the lowest form and the highest saddle of the lowest path for long-range travel that a search with elastic bands had found in r²SCAN, without strain and with an older build. r²SCAN relaxed the atoms to 0.005 eV/Å without strain, and to 0.01 at each strain of the series. The saddle, to twice those forces, came from a minimum-mode search that tested its curvature and order once but not its ends, and was mostly followed by relaxations across that mode and our own Newton steps along it. HSE06 and PBEsol each moved the atoms again, without strain. Each method has its own lattice and elastic constants, and its cutoff's middle is 570 eV in r²SCAN, 510 eV in HSE06 and 510 eV in PBEsol. Each relaxed cell was searched for lower electronic states. A strained one starts from the unstrained structure and magnetic order, so another form may come lower under strain. Dipoles come from the stress less the perfect supercell's, averaged over the defect's own symmetry. Charged formation energies have Kumagai and Oba's correction, with r²SCAN's static permittivity and its slope in the strain. Their dipoles take the band edge's own slope, in place of the program's estimated offset. A barrier is a plain difference of energies.", "known_error": "This kind missed its check against measurements. The main methods missed five measured migration volumes, all small, by 93% of their mean size on average. Only one was in a host with a gap, germanium, where r²SCAN has the right sign but over twice the size. No saddle's anisotropy was checked. A migration volume can depend on the supercell's size, mostly in oxides and Ge. In r²SCAN a larger supercell changed 13 of 77 migration volumes by over 10% and 0.5 Å³, with a median of 19% among those. Ten of them were among the 32 in oxides, and two among the five in Ge.", "definitions": "Strain and stress are positive in tension. The conventional cell's a lies along x and its b in the plane of x and y, and tensors are listed as xx, yy, zz, yz, xz and xy. The elastic dipole is minus the formation energy's slope in the strain, with the atoms' chemical potentials fixed. The relaxation volume is that energy's slope in the pressure, where 1 Å³ is 6.24 meV/GPa. It's the crystal's change of volume at a fixed number of sites. An atom's listed neighbours are only its nearest, and may leave out bonds that are over about a tenth longer. A charged defect's values depend on where its electrons go, and have the Fermi level tied to the valence band's top unless they name the conduction band. Where a strain splits either edge, dipoles and slopes take its mean. The barrier is the saddle's energy over the lowest form's, which needn't lie beside it, and leaves out the defect's formation. The migration dipole is the saddle's less the mean over the lowest form's orientations, and a positive migration volume means that pressure raises the barrier. Under biaxial strain the crystal is a film on the named plane with a free face, and under uniaxial stress a bar along the named direction with free sides, both by linear elasticity.", "notes": ["In its lowest form the added B has taken a site of O, and the atom between the sites is the O that it ousted.", "This charge needn't be the stable one at a given Fermi level.", "The series changes the barrier by more than the margin at which the search met another saddle on this path and another path's top. No such rival was strained, so at the larger strains this needn't be the barrier to travel.", "Without strain, one such path runs only within one plane, or any equivalent one, and the search found none as low that spreads further."], "host_crystal": {"space_group": "Cmc2_1", "a_b_c_Å": {"r²SCAN": [8.885, 5.501, 4.856], "HSE06": [8.887, 5.506, 4.857], "PBEsol": [8.92, 5.517, 4.864]}, "volume_per_atom_Å3": {"r²SCAN": 11.87, "HSE06": 11.88, "PBEsol": 11.97}, "bulk_modulus_GPa": {"r²SCAN": 134, "HSE06": 143, "PBEsol": 123}, "elastic_constants_in_r²SCAN_GPa": {"C11": 322, "C12": 78, "C13": 51, "C22": 245, "C23": 31, "C33": 338, "C44": 144, "C55": 64, "C66": 79}, "band_gap_eV": {"r²SCAN": 5.63, "HSE06": 6.59, "PBEsol": 4.95}, "gap_under_pressure_meV_per_GPa": {"r²SCAN": 66.4, "HSE06": 57.8, "PBEsol": 64.8}}, "lowest_form": {"charge": -1, "net_spin_μB": 0, "structure_in_r²SCAN": {"point_group_within_0.1_Å": "m", "in_words": "One B has 1 O at 1.30 Å, and lies 0.55 Å from a site of O, which in the perfect crystal has 2 neighbours at a mean 1.62 Å. One O lies between the sites, with 1 B at 1.30 Å. The host's other largest moves are N by 0.34 Å, N by 0.33 Å and O by 0.33 Å.", "nearest_atoms_Å": ["O 0.00 -0.49 -0.43", "B 0.00 0.49 0.43", "O -0.01 -2.49 -1.90", "N 2.83 0.06 0.26", "N -2.84 0.06 0.26"]}, "Bader_charges_and_volumes_in_r²SCAN": "B -0.34 e and 13.8 Å³; O -1.46 e and 16.6 Å³; the perfect host's N -2.41 e and 17.5 Å³; the perfect host's O -1.70 e and 17.9 Å³; the perfect host's Si +3.26 e and 3.0 Å³", "elastic_dipole_eV": {"r²SCAN": [21.6, 8.3, 5.6, 2.3, 0.0, 0.0], "HSE06": [21.2, 7.3, 4.8, 2.2, 0.0, 0.0], "PBEsol": [19.6, 6.6, 4.1, 1.7, 0.0, 0.0]}, "relaxation_volume_Å3": {"r²SCAN": 13.1, "HSE06": 11.2, "PBEsol": 12.0}, "relaxation_volume_with_the_Fermi_level_at_the_conduction_band_Å3": {"r²SCAN": 2.5, "HSE06": 1.9, "PBEsol": 1.7}}, "saddle": {"charge": -1, "net_spin_μB": 0, "structure_in_r²SCAN": {"point_group_within_0.1_Å": "1", "in_words": "One B lies between the sites, with 2 N at 1.97 to 2.06 Å, 1 Si at 2.04 Å and 1 Si at 2.28 Å. The host's other largest moves are O by 0.45 Å, O by 0.42 Å and Si by 0.33 Å.", "nearest_atoms_Å": ["B 0.00 0.00 0.00", "N 1.66 1.05 -0.02", "Si 0.51 -1.20 -1.57", "N 1.20 -1.67 0.09", "Si 2.06 -0.43 0.87", "O -0.95 2.43 0.41", "O -0.99 -1.34 -2.29"]}, "Bader_charges_and_volumes_in_r²SCAN": "B -0.66 e and 18.3 Å³", "elastic_dipole_eV": {"r²SCAN": [16.3, 1.3, 10.5, -3.8, 3.1, 0.1], "HSE06": [15.8, 0.4, 10.3, -3.9, 3.0, 0.2], "PBEsol": [14.4, 1.0, 10.5, -3.8, 3.2, 0.6]}, "relaxation_volume_Å3": {"r²SCAN": 9.8, "HSE06": 8.5, "PBEsol": 9.9}, "relaxation_volume_with_the_Fermi_level_at_the_conduction_band_Å3": {"r²SCAN": -0.9, "HSE06": -0.7, "PBEsol": -0.5}}, "hop": {"largest_moves_between_its_ends": "B by (-0.2, -1.6, 0.2) Å", "barrier_eV": {"r²SCAN": 3.4, "HSE06": 3.42, "PBEsol": 3.19}, "migration_dipole_eV": {"r²SCAN": [-5.3, -7.0, 5.0, -3.8, 3.1, 0.1], "HSE06": [-5.4, -6.8, 5.4, -3.9, 3.0, 0.2], "PBEsol": [-5.2, -5.5, 6.3, -3.8, 3.2, 0.6]}, "migration_volume_Å3": {"r²SCAN": -3.3, "HSE06": -2.7, "PBEsol": -2.1}, "slopes_of_the_barrier": {"meV_per_%_of_biaxial_strain": {"(0 0 1)": {"r²SCAN": 135, "HSE06": 138, "PBEsol": 123}}, "meV_per_%_of_strain_under_uniaxial_stress": {"[1 0 0]": {"r²SCAN": 37, "HSE06": 39, "PBEsol": 43}}}, "classical_rates_with_an_assumed_prefactor_of_1e13_per_s": {"at_400_°C": {"log10_of_hops_per_s": {"r²SCAN": -12.4, "HSE06": -12.6, "PBEsol": -10.9}, "factor_at_1_GPa_of_pressure": {"r²SCAN": 1.4, "HSE06": 1.3, "PBEsol": 1.3}, "range_of_the_methods_in_decades": 1.7}}}, "agreement_of_the_methods": "Each of the defect's volumes and slopes has 3 methods. Of the 7 that aren't close to zero, they agree on every sign, and their range is a median 14% of the largest size.", "series_in_r²SCAN": {"hydrostatic_pressure": {"volume_change_%": [-1.5, 0.0, 1.5], "pressure_GPa": [1.95, 0.0, -2.08], "lowest_form": {"mean_distance_from_B_to_its_1_nearest_O_Å": [1.301, 1.301, 1.301]}, "saddle": {"mean_distance_from_B_to_its_2_nearest_N_Å": [2.024, 2.011, 2.004]}, "barrier_eV": [3.356, 3.397, 3.438]}, "biaxial_strain_on_(0 0 1)": {"strain_%": [-2.0, -1.0, 0.0, 1.0, 2.0], "stress_GPa": [-6.44, -3.37, 0.0, 3.68, 7.53], "volume_change_per_unit_strain": 1.76, "lowest_form": {"mean_distance_from_B_to_its_1_nearest_O_Å": [1.301, 1.301, 1.301, 1.3, 1.299]}, "saddle": {"mean_distance_from_B_to_its_2_nearest_N_Å": [2.006, 2.004, 2.011, 2.027, 2.048]}, "barrier_eV": [3.129, 3.263, 3.397, 3.534, 3.676]}, "uniaxial_stress_along_[1 0 0]": {"strain_%": [-1.0, 0.0, 1.0], "stress_GPa": [-2.91, 0.0, 2.94], "volume_change_per_unit_strain": 0.57, "lowest_form": {"mean_distance_from_B_to_its_1_nearest_O_Å": [1.301, 1.301, 1.3]}, "saddle": {"mean_distance_from_B_to_its_2_nearest_N_Å": [2.004, 2.011, 2.018]}, "barrier_eV": [3.366, 3.397, 3.44]}}, "run_times": ["r²SCAN relaxation and search for lower states of the perfect supercell, in the DFT code (160 atoms): 101 s on 8 vCPUs (AMD EPYC).", "r²SCAN relaxation and search for lower states, in the DFT code (161 atoms): 207 s on 8 vCPUs (AMD EPYC).", "r²SCAN relaxations and searches for lower states under strain of the perfect supercell, in the DFT code, 3 runs (160 atoms): 156 to 574 s each on 8 vCPUs (AMD EPYC).", "r²SCAN relaxations and searches for lower states under strain, in the DFT code (161 atoms): 955 s on 8 vCPUs (Intel Xeon).", "r²SCAN saddle search and search for lower states, in the DFT code (161 atoms): 1,069 s on 8 vCPUs (AMD EPYC).", "r²SCAN saddle searches and searches for lower states under strain, in the DFT code (161 atoms): 2,071 s on 8 vCPUs (AMD EPYC).", "HSE06 relaxation and search for lower states of the perfect supercell, in the DFT code (160 atoms): 24 s on one H200.", "HSE06 relaxation and search for lower states, in the DFT code (161 atoms): 24 s on one H200.", "HSE06 saddle search and search for lower states, in the DFT code (161 atoms): 34 s on one H200.", "PBEsol relaxation and search for lower states of the perfect supercell, in the DFT code (160 atoms): 53 s on 8 vCPUs (AMD EPYC).", "PBEsol relaxation and search for lower states, in the DFT code (161 atoms): 109 s on 8 vCPUs (AMD EPYC).", "PBEsol saddle search and search for lower states, in the DFT code (161 atoms): 170 s on 8 vCPUs (Intel Xeon)."]}